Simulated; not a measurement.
{"formula": "Cs3Rb2KH6", "space_group": "C2/m", "property": "relaxed structure and formation energy", "method": {"name": "r²SCAN+rVV10", "program": "dft"}, "notes": ["A learned potential took the relaxation's first steps, and DFT finished it. No distortion of lower symmetry was looked for, except any that an order of spins or orbitals brings, so the crystal may be unstable against one.", "The hull is built from a list of measured and predicted phases of these elements, in the same method. Most of those were relaxed by a learned potential and then loosely by DFT, which in a few left the potential's cell as it was.", "The formation energy leaves out zero-point energy, which matters with so much hydrogen.", "A label such as Cs1 counts that element's sites, in the structure's order.", "The formation energy is relative to bcc Cs, bcc Rb, bcc K and H₂ molecules.", "Our list of phases has no other structure of this formula, so none was compared.", "The gap in r²SCAN+rVV10 is typically 20 to 30% too narrow, by our tests."], "structure": {"cell": {"a": 18.746, "b": 4.261, "c": 8.625, "beta": 104.19}, "sites": [["Cs", "2a", 0, 0, 0], ["Cs", "4i", 0.3329, 0, 0.6646], ["Rb", "4i", 0.3346, 0, 0.1691], ["K", "2c", 0, 0, 0.5], ["H", "4i", 0.1586, 0, 0.5894], ["H", "4i", 0.17, 0, 0.0749], ["H", "4i", 0.4975, 0, 0.2685]], "relaxed_in": "r²SCAN+rVV10", "before_relaxation": {"source": "a calculated one from the Alexandria database", "space_group": "C2/m", "cell": {"a": 18.916, "b": 4.323, "c": 8.69, "beta": 103.65}, "sites": [["Cs", "2a", 0, 0, 0], ["Cs", "4i", 0.3336, 0, 0.6656], ["Rb", "4i", 0.3345, 0, 0.1698], ["K", "2c", 0, 0, 0.5], ["H", "4i", 0.1595, 0, 0.5879], ["H", "4i", 0.1695, 0, 0.0748], ["H", "4i", 0.4975, 0, 0.2664]]}}, "values": {"formation_energy_eV_per_atom": -0.282, "energy_above_hull_meV_per_atom": 13, "cohesive_energy_eV_per_atom": 1.86, "band_gap_eV": 2.75, "gap_is_direct": false, "least_direct_gap_eV": 2.8, "density_g_per_cm3": 3.06, "volume_Å3_per_atom": 27.83, "magnetic_order": "none", "dimensions_of_bonding": 3, "is_polar": false, "nearest_neighbours_Å": {"K–H": 2.88, "Rb–H": 2.96, "Cs–H": 3.09}, "neighbours": {"Cs1": "6 H (2 at 3.09 and 4 at 3.16 Å) [CsH₆ octahedron, angles 85 to 95°]", "Cs2": "6 H (3 at 3.09, 2 at 3.11 and 1 at 3.17 Å) [CsH₆ octahedron, angles 84 to 95°]", "Rb": "6 H (3 at 2.96, 2 at 2.98 and 1 at 2.99 Å) [RbH₆ octahedron, angles 86 to 93°]", "K": "6 H (2 at 2.88 and 4 at 2.91 Å) [KH₆ octahedron, angles 86 to 94°]", "H1": "1 K at 2.88 Å, 2 Rb at 2.96 Å and 3 Cs (2 at 3.09 and 1 at 3.17 Å)", "H2": "3 Rb (2 at 2.98 and 1 at 2.99 Å) and 3 Cs (1 at 3.09 and 2 at 3.11 Å)", "H3": "2 K at 2.91 Å, 1 Rb at 2.96 Å and 3 Cs (1 at 3.09 and 2 at 3.16 Å)"}, "lowest_mixture_of_other_formulas": [{"formula": "CsH", "space_group": "Pm-3m", "share_of_atoms": 0.5, "formation_energy_eV_per_atom": -0.3, "structure_is_from": "the Materials Project"}, {"formula": "RbH", "space_group": "Fm-3m", "share_of_atoms": 0.333, "formation_energy_eV_per_atom": -0.279, "structure_is_from": "the Materials Project"}, {"formula": "KH", "space_group": "Fm-3m", "share_of_atoms": 0.167, "formation_energy_eV_per_atom": -0.309, "structure_is_from": "the Materials Project"}], "energy_above_that_mixture_meV_per_atom": 13}, "notes_on_the_results": {"notes": ["The CsH in the mixture lies 7 meV per atom below a measured form, which is in space group Fm-3m (COD 9008622).", "No moments survive from a start with parallel spins.", "The band gap is indirect, from Γ to the zone-boundary point k = (1, 0, 0). The least direct gap lies at the zone-boundary point k = (0.5, 0.5, 0). Here k is in the reciprocal axes of the conventional cell."], "on_the_method": {"known_error": "On compounds with a large volume per atom in our tests, it missed measured formation enthalpies by 0.06 eV per atom and volumes by 1.7% on average. Its competing phases and elements may have used any of our builds. Put on one zero, their energies agreed within 0.13 meV per atom in nine of ten, but about one magnetic run in fifty ended in another state."}}, "run_times": {"relaxation_and_ground_state": ["The learned potential PET-MAD, first guess at the structure, which DFT may not use (12 atoms): 10 s on 4 vCPUs (AMD EPYC).", "r²SCAN+rVV10 single point (12 atoms, 36 k-points, spin-polarised): 16 s on 4 vCPUs (Intel Xeon).", "r²SCAN+rVV10 single point (12 atoms, 135 k-points): 6 s on 16 vCPUs (Intel Xeon).", "r²SCAN+rVV10 relaxation (12 atoms, 36 k-points, 4 steps): 10 s on 16 vCPUs (Intel Xeon).", "r²SCAN+rVV10 single point with band energies, 2 runs (12 atoms, 36 k-points): 5 s (bands at 64 k-points) and 5 s (bands at 33 k-points) on 16 vCPUs (Intel Xeon).", "Together these used 8.7 vCPU-minutes."]}}